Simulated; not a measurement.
{"series": "Ions by the loss of X from In(PMe3)X3, in the gas", "what_changes": "the ligand X", "about": "These values are gathered from the members' own records, and the series may have further members that aren't given here. A pair of members is compared in the methods that have both. The methods disagree on it if two put it in opposite orders, each by more than any stated margin, and it's otherwise too close to tell if one is within that margin. Signs are counted likewise. A percentage is null where the mean size is within the margin. Agreement between methods doesn't show that they're right.", "quantities": [{"quantity": "the threshold at 0 K of dissociative attachment, with the electron on what is lost, in eV", "methods_and_checks": ["A threshold is the least energy that an electron has to bring for the parts at rest, with no barrier or resonance calculated, and a negative one means that the step gives out energy. Single points in PySCF, in a triple-zeta basis with diffuse functions (quadruple zeta for CCSD(T)), on ωB97X-D3(BJ) structures, with a shared spin–orbit shift and, unless the value is vertical, zero-point energy. A member may never have been made. Each ion has the lowest form that any start reached. Other isomers weren't searched for, and may lie lower. Thresholds of attachment aren't checked against measurements."], "members": [{"member": "e⁻ + InH3(PMe3) → InH2(PMe3) + H⁻ (X = H)", "ωB97M-V": 2.39, "PBE0-D3(BJ)": 2.41, "r²SCAN-D4": 2.32, "B2GP-PLYP-D3(BJ)": 2.54, "CCSD(T)": 2.4}, {"member": "e⁻ + InMe3(PMe3) → InMe2(PMe3) + CH3⁻ (X = Me)", "ωB97M-V": 2.78, "PBE0-D3(BJ)": 2.77, "r²SCAN-D4": 2.63, "B2GP-PLYP-D3(BJ)": 2.8}, {"member": "e⁻ + InF3(PMe3) → InF2(PMe3) + F⁻ (X = F)", "ωB97M-V": 1.51, "PBE0-D3(BJ)": 1.48, "r²SCAN-D4": 1.46, "B2GP-PLYP-D3(BJ)": 1.48}, {"member": "e⁻ + InCl3(PMe3) → InCl2(PMe3) + Cl⁻ (X = Cl)", "ωB97M-V": 0.48, "PBE0-D3(BJ)": 0.47, "r²SCAN-D4": 0.4, "B2GP-PLYP-D3(BJ)": 0.52}, {"member": "e⁻ + InBr3(PMe3) → InBr2(PMe3) + Br⁻ (X = Br)", "ωB97M-V": 0.23, "PBE0-D3(BJ)": 0.23, "r²SCAN-D4": 0.14, "B2GP-PLYP-D3(BJ)": 0.31}], "agreement": {"margin": 0.05, "all methods": {"on_each_member's_sign": {"agree": 5, "disagree": 0}, "on_each_pair's_order": {"agree": 10, "disagree": 0}}, "PBE0-D3(BJ) against ωB97M-V": {"on_each_member's_sign": {"agree": 5, "disagree": 0}, "on_each_pair's_order": {"agree": 10, "disagree": 0}, "mean_difference": -0.006, "mean_absolute_difference_as_percent_of_the_mean_size": 0.9, "mean_absolute_difference_in_changes_between_members_as_percent_of_their_mean_size": 1.6}, "r²SCAN-D4 against ωB97M-V": {"on_each_member's_sign": {"agree": 5, "disagree": 0}, "on_each_pair's_order": {"agree": 10, "disagree": 0}, "mean_difference": -0.088, "mean_absolute_difference_as_percent_of_the_mean_size": 6.0, "mean_absolute_difference_in_changes_between_members_as_percent_of_their_mean_size": 3.1}, "B2GP-PLYP-D3(BJ) against ωB97M-V": {"on_each_member's_sign": {"agree": 5, "disagree": 0}, "on_each_pair's_order": {"agree": 10, "disagree": 0}, "mean_difference": 0.052, "mean_absolute_difference_as_percent_of_the_mean_size": 4.3, "mean_absolute_difference_in_changes_between_members_as_percent_of_their_mean_size": 6.0}}}, {"quantity": "the threshold at 0 K of dissociative ionisation, in eV", "methods_and_checks": ["A threshold is the least energy that an electron has to bring for the parts at rest, with no barrier or resonance calculated, and a negative one means that the step gives out energy. Single points in PySCF, in a triple-zeta basis with diffuse functions (quadruple zeta for CCSD(T)), on ωB97X-D3(BJ) structures, with a shared spin–orbit shift and, unless the value is vertical, zero-point energy. A member may never have been made. Each ion has the lowest form that any start reached. Other isomers weren't searched for, and may lie lower. The check that follows covers only the members that are marked as within it. On 16 measured thresholds of dissociative ionisation (of halomethanes, three hydrides and three carbonyls), ωB97M-V is off by a mean of 0.25 eV (2.1%), which passes the limit of 3% that was set beforehand, as do its trends."], "members": [{"member": "e⁻ + InH3(PMe3) → InH2(PMe3)⁺ + H + 2 e⁻ (X = H)", "ωB97M-V": 8.38, "PBE0-D3(BJ)": 8.22, "r²SCAN-D4": 8.34, "B2GP-PLYP-D3(BJ)": 8.23, "CCSD(T)": 8.41}, {"member": "e⁻ + InMe3(PMe3) → InMe2(PMe3)⁺ + CH3 + 2 e⁻ (X = Me)", "ωB97M-V": 7.6, "PBE0-D3(BJ)": 7.43, "r²SCAN-D4": 7.34, "B2GP-PLYP-D3(BJ)": 7.48}, {"member": "e⁻ + InF3(PMe3) → InF2(PMe3)⁺ + F + 2 e⁻ (X = F)", "ωB97M-V": 11.42, "PBE0-D3(BJ)": 11.23, "r²SCAN-D4": 11.39, "B2GP-PLYP-D3(BJ)": 11.39}, {"member": "e⁻ + InCl3(PMe3) → InCl2(PMe3)⁺ + Cl + 2 e⁻ (X = Cl)", "ωB97M-V": 10.39, "PBE0-D3(BJ)": 10.28, "r²SCAN-D4": 10.36, "B2GP-PLYP-D3(BJ)": 10.33}, {"member": "e⁻ + InBr3(PMe3) → InBr2(PMe3)⁺ + Br + 2 e⁻ (X = Br)", "ωB97M-V": 9.68, "PBE0-D3(BJ)": 9.68, "r²SCAN-D4": 9.74, "B2GP-PLYP-D3(BJ)": 9.72}], "agreement": {"margin": 0.05, "all methods": {"on_each_member's_sign": {"agree": 5, "disagree": 0}, "on_each_pair's_order": {"agree": 10, "disagree": 0}}, "PBE0-D3(BJ) against ωB97M-V": {"on_each_member's_sign": {"agree": 5, "disagree": 0}, "on_each_pair's_order": {"agree": 10, "disagree": 0}, "mean_difference": -0.126, "mean_absolute_difference_as_percent_of_the_mean_size": 1.3, "mean_absolute_difference_in_changes_between_members_as_percent_of_their_mean_size": 4.6}, "r²SCAN-D4 against ωB97M-V": {"on_each_member's_sign": {"agree": 5, "disagree": 0}, "on_each_pair's_order": {"agree": 10, "disagree": 0}, "mean_difference": -0.06, "mean_absolute_difference_as_percent_of_the_mean_size": 0.9, "mean_absolute_difference_in_changes_between_members_as_percent_of_their_mean_size": 6.7}, "B2GP-PLYP-D3(BJ) against ωB97M-V": {"on_each_member's_sign": {"agree": 5, "disagree": 0}, "on_each_pair's_order": {"agree": 10, "disagree": 0}, "mean_difference": -0.064, "mean_absolute_difference_as_percent_of_the_mean_size": 0.8, "mean_absolute_difference_in_changes_between_members_as_percent_of_their_mean_size": 4.9}}}, {"quantity": "the threshold at 0 K of dissociative attachment, with the electron on what remains, in eV", "methods_and_checks": ["A threshold is the least energy that an electron has to bring for the parts at rest, with no barrier or resonance calculated, and a negative one means that the step gives out energy. Single points in PySCF, in a triple-zeta basis with diffuse functions (quadruple zeta for CCSD(T)), on ωB97X-D3(BJ) structures, with a shared spin–orbit shift and, unless the value is vertical, zero-point energy. A member may never have been made. Each ion has the lowest form that any start reached. Other isomers weren't searched for, and may lie lower. Thresholds of attachment aren't checked against measurements."], "members": [{"member": "e⁻ + InH3(PMe3) → InH2(PMe3)⁻ + H (X = H)", "ωB97M-V": 2.21, "PBE0-D3(BJ)": 2.14, "r²SCAN-D4": 2.13, "B2GP-PLYP-D3(BJ)": 2.17, "CCSD(T)": 2.15}, {"member": "e⁻ + InMe3(PMe3) → InMe2(PMe3)⁻ (as loosely held pieces) + CH3 (X = Me)", "note": "InMe2(PMe3)⁻ has 1 stretched or broken In–P bond (4.61 Å). Without the long bond, its pieces are C2H6In (Hirshfeld charge -0.94) and C3H9P (Hirshfeld charge -0.06). So this value isn't comparable with an intact ion's.", "ωB97M-V": 1.97, "PBE0-D3(BJ)": 1.96, "r²SCAN-D4": 1.75, "B2GP-PLYP-D3(BJ)": 1.96}, {"member": "e⁻ + InF3(PMe3) → InF2(PMe3)⁻ + F (X = F)", "ωB97M-V": 2.46, "PBE0-D3(BJ)": 2.5, "r²SCAN-D4": 2.57, "B2GP-PLYP-D3(BJ)": 2.49}, {"member": "e⁻ + InCl3(PMe3) → InCl2(PMe3)⁻ + Cl (X = Cl)", "ωB97M-V": 1.51, "PBE0-D3(BJ)": 1.57, "r²SCAN-D4": 1.57, "B2GP-PLYP-D3(BJ)": 1.48}, {"member": "e⁻ + InBr3(PMe3) → InBr2(PMe3)⁻ + Br (X = Br)", "ωB97M-V": 0.83, "PBE0-D3(BJ)": 0.98, "r²SCAN-D4": 0.99, "B2GP-PLYP-D3(BJ)": 0.91}], "agreement": {"margin": 0.05, "all methods": {"on_each_member's_sign": {"agree": 5, "disagree": 0}, "on_each_pair's_order": {"agree": 10, "disagree": 0}}, "PBE0-D3(BJ) against ωB97M-V": {"on_each_member's_sign": {"agree": 5, "disagree": 0}, "on_each_pair's_order": {"agree": 10, "disagree": 0}, "mean_difference": 0.034, "mean_absolute_difference_as_percent_of_the_mean_size": 3.7, "mean_absolute_difference_in_changes_between_members_as_percent_of_their_mean_size": 12.9}, "r²SCAN-D4 against ωB97M-V": {"on_each_member's_sign": {"agree": 5, "disagree": 0}, "on_each_pair's_order": {"agree": 10, "disagree": 0}, "mean_difference": 0.006, "mean_absolute_difference_as_percent_of_the_mean_size": 7.0, "mean_absolute_difference_in_changes_between_members_as_percent_of_their_mean_size": 24.0}, "B2GP-PLYP-D3(BJ) against ωB97M-V": {"on_each_member's_sign": {"agree": 5, "disagree": 0}, "on_each_pair's_order": {"agree": 10, "disagree": 0}, "mean_difference": 0.006, "mean_absolute_difference_as_percent_of_the_mean_size": 2.1, "mean_absolute_difference_in_changes_between_members_as_percent_of_their_mean_size": 7.6}}}]}